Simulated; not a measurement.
{"formula": "GdPdBi", "space_group": "F-43m", "property": "shifts of the vibrations at Γ with pressure", "method": {"name": "harmonic modes at Γ, from force constants by displacements in r²SCAN+rVV10, in cells with 1% less and more volume, with the shape and atoms relaxed, in the same magnetic order", "program": "The DFT code, with our own scripts for the modes and their slopes", "known_error": "We haven't tested a magnet's slopes against measurement, but in 14 insulators without moments, half of 62 measured slopes, all under 10 cm⁻¹ per GPa, were met within 0.4."}, "notes": ["A Grüneisen parameter is −d ln ν/d ln V, and a slope is that times the frequency over the bulk modulus, both at zero pressure and 0 K.", "In our tests, two codes' Grüneisen parameters differed by up to 0.15 for lines above 170 cm⁻¹, and mostly by up to 0.4 for those from 90 to 150, and none under 90 was compared. For a line near 90 cm⁻¹ that pressure softens fast, they were −5.9 and −4.4.", "Polar modes are taken at their transverse frequencies.", "The magnetic order lowers the symmetry, and so splits some lines. Their means are given.", "The vibrations are calculated without spin–orbit coupling, which can shift them with such heavy atoms.", "The remaining notes are on the crystal's structure and ground state.", "The ground state's two gaps alone don't show whether spin–orbit coupling has inverted the bands.", "Without spin–orbit coupling, the gap in r²SCAN+rVV10 of a compound of Pb, Bi or Po can be far wider than the real one, as it is in PbTe and Bi₂Te₃.", "With spin–orbit coupling a gap in r²SCAN+rVV10 is usually too narrow, unless the bands are inverted, so it needn't be nearer the real one than the gap without.", "r²SCAN+rVV10 can choose the wrong magnetic order, or give one to a crystal that really has none."], "values": {"highest_mode_slope_cm-1_per_GPa": 3.6, "highest_mode_gruneisen_parameter": 2.3, "least_gruneisen_parameter_of_modes_from_50_cm-1": 1.9, "modes": [{"frequency_cm-1": 121, "symmetry": "T2", "allowed_in": "Raman and infrared", "gruneisen_parameter": 1.9, "slope_cm-1_per_GPa": 2.6, "kinetic_energy_and_motion": "Bi 55%, Gd 32%"}, {"frequency_cm-1": 138, "symmetry": "T2", "allowed_in": "Raman and infrared", "gruneisen_parameter": 2.3, "slope_cm-1_per_GPa": 3.6, "kinetic_energy_and_motion": "Pd 65%, Gd 35%"}], "bulk_modulus_GPa": 88}, "structure": {"cell": {"a": 6.694}, "sites": [["Gd", "4a", 0, 0, 0], ["Pd", "4c", 0.25, 0.25, 0.25], ["Bi", "4b", 0.5, 0.5, 0.5]], "relaxed_in": "r²SCAN+rVV10", "starting_structure": "a calculated one from the Materials Project"}, "ground_state": {"method": "r²SCAN+rVV10", "program": "dft", "energy_above_hull_meV_per_atom": 0, "magnetic_order": "antiferromagnetic"}, "notes_on_the_results": {"notes": ["A separate calculation of its harmonic spectrum, by frozen waves, found no imaginary mode at its own wavevectors."]}, "run_times": {"this_property": ["r²SCAN+rVV10 relaxation in a fixed cell, 5 runs (6 atoms, 256 k-points, spin-polarised): from 9 s (1 step) to 15 s (3 steps) on 16 vCPUs (AMD EPYC), summing to 62 s.", "r²SCAN+rVV10 finite-difference Γ-point phonons with their ground state, 3 runs (6 atoms, 256 k-points, spin-polarised): 65 s to 4.0 min each on 16 vCPUs (Intel Xeon), summing to 7.2 min.", "Together these used 2.2 vCPU-hours."]}}